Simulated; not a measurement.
{"formula": "Rb3Pa2H2O5", "space_group": "I4/mmm", "property": "magnetic ground state among collinear orders", "method": {"name": "r²SCAN", "program": "dft", "known_error": "On compounds of Ce, Yb and the actinides in our tests, it told rightly whether a magnet has a net moment or is an antiferromagnet in 29 of 41, and gave moments to 30 of 43 that have no magnetic order. Its competing phases and elements may have used any of our builds. Put on one zero, their energies agreed within 0.13 meV per atom in nine of ten, but about one magnetic run in fifty ended in another state."}, "notes": ["The moments are spins alone, and a site's is that within a sphere whose radius is about 0.4 of its atom's shortest bond.", "The values with spin–orbit coupling rest on a further run, with no atom moved and the spins started along c. All the others leave it out.", "The polarisation is averaged over about 0.1 eV.", "Few compounds of Pa have been made, so a missing competing phase is likelier than usual.", "A partly filled 5f shell has several states in r²SCAN, and a calculation can end in one that is up to 0.1 eV per atom above the lowest, with another gap and another ranking of the magnetic orders.", "The moments on protactinium are the spins alone, without the orbital moment, which opposes the spin and is usually as large or larger. The real moments on protactinium, and their order, may be quite different, or they may vanish.", "r²SCAN can give a metal moments that are too large, or that the real one lacks, and can choose the wrong order."], "caution": "Some of these results are doubtful; see the notes after them.", "structure": {"cell": {"a": 4.392, "c": 23.981}, "sites": [["Rb", "2a", 0, 0, 0], ["Rb", "4e", 0, 0, 0.1856], ["Pa", "4e", 0, 0, 0.4084], ["O", "2b", 0, 0, 0.5], ["O", "8g", 0, 0.5, 0.0983], ["H", "4e", 0, 0, 0.31]], "relaxed_in": "r²SCAN", "starting_structure": "a calculated one from the Alexandria database"}, "values": {"magnetic_order": "ferromagnetic", "kind_of_order_is_decided_in_this_method": false, "net_moment_μB_per_formula_unit": 1.0, "magnetisation_T": 0.05, "site_moments_μB": {"Pa": 0.4}, "spin_polarisation_at_fermi_level_percent": 100, "whole_band_gap_of_the_insulating_spin_eV": 4.22, "with_spin_orbit": {"sizes_of_spin_moments_μB": {"Pa": 0.34}, "net_spin_moment_μB_per_formula_unit": 0.86}, "without_it_on_the_same_k_points": {"sizes_of_spin_moments_μB": {"Pa": 0.4}, "net_spin_moment_μB_per_formula_unit": 1.0}, "list_of_orders": [{"order": "parallel spins", "energy_meV_per_magnetic_atom": 0}, {"order": "spins opposed in none of the Pa–Pa pairs at 4.39 Å and all at 8.21 Å", "energy_meV_per_magnetic_atom": 0.0}, {"order": "spins opposed in 3/5 of the Pa–Pa pairs at 4.39 Å and half at 8.21 Å", "energy_meV_per_magnetic_atom": 0.5}, {"order": "spins opposed in 4/5 of the Pa–Pa pairs at 4.39 Å and half at 8.21 Å", "energy_meV_per_magnetic_atom": 0.7}, {"order": "spins opposed in all of the Pa–Pa pairs at 4.39 Å and half at 8.21 Å", "energy_meV_per_magnetic_atom": 2.5}]}, "ground_state": {"method": "r²SCAN", "program": "dft", "energy_above_hull_meV_per_atom": 40}, "notes_on_the_results": {"notes": ["By their coarse meshes of k-points, the list's energies can be several meV off.", "The magnetic order is undecided, since the lowest states are too close to rank with confidence. One of them has opposed spins and no net moment, and the values are for another. The pairs that O bridges at over 140° are Pa–O–Pa at 4.39 Å (172 to 180°).", "This is the lowest state found from 13 collinear starts. The list's distances and energies, per Pa, are from rougher runs with fewer k-points, on the structure relaxed from parallel spins. With the full k-points, and relaxed only where that promised a gain, the best other state lies within 0.1 meV per Pa of it. The list leaves out further states, from +1.1 up.", "It is a half-metal, with its gap in the minority spin. r²SCAN puts the filled 5f levels of protactinium too high and the empty ones too low, which can close a gap, and then makes its magnetic order and spin polarisation unreliable. Such salts are usually insulators, so the real crystal may well have a gap."]}}